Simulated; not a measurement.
{"formula": "AgMgCrF6", "space_group": "P-31c", "property": "magnetic ground state among collinear orders", "method": {"name": "r²SCAN+U (U = 1 eV on Cr)", "program": "dft", "known_error": "On oxides and halides with a U in our tests, it told rightly whether a magnet has a net moment or is an antiferromagnet in 158 of 184, missed measured ordered moments by 0.3 μB on average, and gave an order to 10 of 11 that really have none. Its competing phases and elements may have used one too. Put on one zero, their energies agreed within 0.13 meV per atom in nine of ten, but about one magnetic run in fifty ended in another state."}, "notes": ["The moments are spins alone, and a site's is that within a sphere whose radius is about 0.4 of its atom's shortest bond.", "In our tests on five chlorides and bromides, the gap in r²SCAN with a U was up to 1.5 eV too narrow. We have tested no fluoride, whose gap may be several eV too narrow."], "caution": "Some of these results are doubtful; see the notes after them.", "values": {"magnetic_order": "ferromagnetic", "kind_of_order_is_decided_in_this_method": false, "net_moment_μB_per_formula_unit": 3.0, "magnetisation_T": 0.29, "site_moments_μB": {"Cr": 2.42}, "list_of_orders": [{"order": "parallel spins", "energy_meV_per_magnetic_atom": 0}, {"order": "spins opposed in none of the Cr–Cr pairs at 5.21 Å and half at 5.97 Å", "energy_meV_per_magnetic_atom": 0.0}, {"order": "spins opposed in none of the Cr–Cr pairs at 5.21 Å and all at 5.97 Å", "energy_meV_per_magnetic_atom": 0.1}, {"order": "spins opposed in 2/3 of the Cr–Cr pairs at 5.21 Å and 1/3 at 5.97 Å", "energy_meV_per_magnetic_atom": 0.2}]}, "structure": {"cell": {"a": 5.214, "c": 10.305}, "sites": [["Ag", "2b", 0, 0, 0], ["Mg", "2c", "1/3", "2/3", 0.25], ["Cr", "2d", "2/3", "1/3", 0.25], ["F", "12i", 0.0106, 0.3743, 0.6487]], "relaxed_in": "r²SCAN+U (U = 1 eV on Cr)", "starting_structure": "a calculated one from the Alexandria database"}, "ground_state": {"method": "r²SCAN+U", "program": "dft", "energy_above_hull_meV_per_atom": 32}, "notes_on_the_results": {"notes": ["By their coarse meshes of k-points, the list's energies can be several meV off.", "The lowest orders that were compared lie within 1 meV per magnetic atom of each other, so in this method the crystal would order only below about 10 K, if at all, unless other pairs of spins couple more strongly.", "The magnetic order is undecided, since the lowest states are too close to rank with confidence. One of them has opposed spins and no net moment, and the values are for another.", "This is the lowest state found from seven collinear starts. The list's distances and energies, per Cr, are from rougher runs with fewer k-points, on the structure relaxed from parallel spins. The gap depends on the order: in r²SCAN+U and on the same k-points, another state, with opposed spins and no net moment, has a gap that is 0.12 eV wider. The list leaves out further states, from +0.2 up."]}}